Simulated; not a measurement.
{"formula": "Mg2B24C", "space_group": "P-4n2", "property": "large polarons", "method": {"name": "r²SCAN, by Fröhlich's model and Feynman's solution of it, from the band masses, the Born charges and the vibrations at Γ", "program": "dft", "known_error": "In our tests on six simple semiconductors and halides, the electrons' coupling lay within 20% of the value that follows from measurements in five (listed by Devreese, arXiv:cond-mat/0004497) and was half of it in CuCl (whose measured phonon we took from memory), and holes, edges of d or f bands and compounds of Pb, Bi or Po weren't tested."}, "notes": ["Masses are in electron masses, at the polar phonons' energy from each band edge, and α is the Fröhlich coupling. The model leaves out short-range forces, which can trap a carrier whatever its α.", "The remaining notes are on the crystal's structure and ground state.", "The gap in r²SCAN is typically 20 to 30% too narrow, by our tests."], "values": {"electron_frohlich_coupling": 0.415, "electron_polaron_binding_meV": 14, "electron_polaron_mass_m_e": 0.44, "hole_frohlich_coupling": 0.646, "hole_polaron_binding_meV": 21, "hole_polaron_mass_m_e": 1.0, "mean_longitudinal_polar_phonon_meV": 32}, "structure": {"cell": {"a": 8.947, "c": 5.077}, "sites": [["Mg", "2a", 0, 0, 0], ["Mg", "2c", 0, 0.5, 0.25], ["B", "8i", 0.0778, 0.2407, 0.9153], ["B", "8i", 0.0797, 0.3252, 0.5985], ["B", "8i", 0.0926, 0.7692, 0.0874], ["B", "8i", 0.0985, 0.6938, 0.4164], ["B", "8i", 0.116, 0.1283, 0.6245], ["B", "8i", 0.2354, 0.2514, 0.4149], ["C", "2b", 0, 0, 0.5]], "relaxed_in": "r²SCAN", "starting_structure": "a calculated one from the Materials Project"}, "ground_state": {"method": "r²SCAN", "program": "dft", "energy_above_hull_meV_per_atom": 0, "magnetic_order": "none"}, "notes_on_the_results": {"notes": ["ε∞ is 7.81 and ε₀ is 10.2, and 1/ε∞ − 1/ε₀, as a mean over directions, is 0.0297. The longitudinal polar modes that screen most lie between 18 and 95 meV. One mean stands for them only roughly.", "Electrons, at A: the conductivity mass is 0.41, and α uses ⟨√m⟩² = 0.43, over 2 bands. Summed over the polar modes, α is 0.42, and with a mean phonon of 33 meV the length √(ħ/2mω) is 16.5 Å. The polaron is bound by 13.6 meV, and its mass is 0.44.", "Holes, at Γ: the conductivity mass is 0.87, and α uses ⟨√m⟩² = 1.0. Summed over the polar modes, α is 0.65, and with a mean phonon of 33 meV the length √(ħ/2mω) is 10.6 Å. The polaron is bound by 21.2 meV, and its mass is 1.0. With the band's anisotropy, the coupling is taken to add to the polaron's mass as α = 0.87 would in a round band. By direction and band, the masses run from about 0.40 to 2.0 or more, so one mass stands for them only roughly. Another valley at A, 0.09 eV further from the gap, is left out."]}, "run_times": {"this_property": ["r²SCAN DFPT Γ-point phonons, permittivity and Born charges with their ground state (54 atoms, 54 k-points, further k-points of its own for the field's response): 3.8 min on 16 vCPUs (AMD EPYC).", "r²SCAN single point with band energies, 2 runs (54 atoms, 24 k-points, bands at 49 k-points): 18 to 25 s each on 16 vCPUs (AMD EPYC).", "r²SCAN single point with band energies, 2 runs (54 atoms, 24 k-points, bands at 3 k-points): 18 s each on 4 vCPUs (AMD EPYC).", "Together these used 75 vCPU-minutes."]}}